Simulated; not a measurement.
{"material": "amorphous La₅₄Si₂₈Ta₁₈ oxide", "family": "amorphous high-κ oxides", "design": {"base": "La", "second": "Si", "second_percent": 28, "third": "Ta", "third_percent": 18, "fourth": null, "fourth_percent": 0, "nitrogen": 0}, "nominal_atomic_percent": {"La": 19.15, "O": 64.54, "Si": 9.93, "Ta": 6.38}, "method": "One cell of this glass, which learned potentials quenched from the melt and DFT then relaxed. One cell's values scatter about the glass's. Springs kept the hot anions from pairing. So fast a quench leaves more disorder than a real glass has, and the composition may really crystallise or unmix. VASP then calculated the cells in r²SCAN+rVV10 at one k-point, without spin. A cell counts as relaxed if no force is over 0.15 eV/Å. A learned potential proposes how the ions follow a strain or a field, and directions in which it slides are pinned. That can leave one cell's modulus a fifth too high. The moduli are Voigt's averages, an upper bound. Neighbours are counted within 1.32 times the cation's usual distance to its three nearest anions, and their means are over the cations. The mean bond length averages each kind of bond's median. The formation energy is from the elements' crystals and molecules, whose runs had their own cutoff and k-meshes, with no correction. The electrons' responses are plain r²SCAN's. The spectrum is of independent electrons on a finer mesh, with the empty bands raised by HSE06's shift. Tauc's line is fitted where α is 30,000 to 200,000 per cm, and no gap is given where it ends well below the cells' lowest transitions. The index is at 633 nm, from ε∞ in a finite field, with that spectrum's dispersion.", "check_against_measurements": {"summary": "Against measurements on dense films and bulk glasses of oxides and oxynitrides, this method's mean error, and its root-mean-square error in a change, were: density 1% low and 5% (45 cases); Young's modulus 18% low and 21% (29 cases); index 1% high and 3% (34 cases); dielectric constant κ 3% low and 37% (76 cases); Tauc gap 13% low and 23% (31 cases, and 1 with no value). Over amorphous materials of all sorts, they were 1% high and 2% for 50 bond lengths, and 1% high and 13% for 53 coordination numbers. No formation energy or thermal conductivity was compared.", "properties": {"density": {"bar": "met", "least_change_taken_as_resolved": "12%"}, "Young's modulus": {"bar": "missed, with an error in a change of 21% (23% among films), against a bar of 11% and 64% for predicting no change", "least_change_taken_as_resolved": "26%"}, "refractive index": {"bar": "missed, with an error in a change of 4.1% among films, against a bar of 3.5% and 19% for predicting no change", "least_change_taken_as_resolved": "7%"}, "dielectric constant κ": {"bar": "missed, with an error in a change of 37% (45% among films), against a bar of 15% and 90% for predicting no change", "least_change_taken_as_resolved": "57%"}, "Tauc gap": {"bar": "missed, with an error in a change of 23%, against a bar of 9% and 39% for predicting no change", "least_change_taken_as_resolved": "26%"}, "mean bond length": {"bar": "missed, with an error in a change of 2.7% among films, against a bar of 2% and 22% for predicting no change", "least_change_taken_as_resolved": "4%"}, "mean coordination number": {"bar": "missed, with an error in a change of 13% (15% among films), against a bar of 10% and 69% for predicting no change", "least_change_taken_as_resolved": "17%"}}}, "known_limit": "In the comparison with measurements, five of nine films with much La or Zr had a calculated κ of 1.6 to 1.8 times the measured one, though two of LaLuO₃ had a third too little. So a rise in κ that comes from adding either may not be real.", "atoms_in_the_cell": {"La": 20, "O": 65, "Si": 10, "Ta": 6}, "density_g_per_cm3": 5.625, "youngs_modulus_gpa": 76.093, "mean_coordination": 6.028, "mean_bond_length_angstrom": 2.263, "formation_energy_ev_per_atom": -3.455, "bulk_modulus_gpa": 68.902, "shear_modulus_gpa": 28.912, "failures": [], "structure_from_the_learned_potential": {"cubic_cell_side_angstrom": 11.582, "positions_angstrom": {"La": [[4.873, 2.983, 10.019], [0.808, 11.233, 3.021], [5.297, 8.484, 3.546], [7.823, 3.558, 5.009], [7.498, 3.64, 1.045], [3.288, 6.556, 5.871], [2.316, 3.179, 1.38], [9.44, 9.035, 5.391], [11.084, 4.985, 6.289], [10.101, 0.858, 6.467], [8.717, 7.696, 1.445], [8.463, 11.199, 2.601], [9.325, 7.884, 9.167], [11.045, 5.202, 0.359], [5.101, 9.015, 7.72], [1.433, 3.089, 8.899], [1.131, 9.667, 7.979], [8.406, 3.401, 8.912], [2.941, 10.802, 11.558], [4.858, 1.436, 2.742]], "O": [[4.292, 6.38, 11.288], [6.497, 4.768, 10.552], [4.92, 6.097, 3.543], [1.576, 5.479, 7.575], [9.613, 6.672, 5.649], [3.378, 10.501, 8.967], [11.512, 5.095, 9.458], [5.861, 11.187, 10.989], [10.7, 10.272, 6.87], [5.585, 8.668, 10.449], [0.016, 3.835, 2.14], [1.938, 5.547, 0.768], [10.549, 7.551, 11.214], [5.028, 8.009, 5.632], [8.869, 5.43, 1.362], [10.428, 0.686, 3.912], [0.658, 2.857, 11.181], [1.548, 9.337, 1.671], [8.219, 8.925, 3.411], [2.723, 0.641, 1.837], [11.577, 7.262, 1.888], [4.985, 4.118, 5.363], [3.643, 3.688, 3.197], [0.554, 2.641, 6.608], [5.58, 6.692, 8.55], [9.105, 0.928, 8.675], [6.926, 1.002, 1.378], [4.631, 2.633, 0.73], [2.053, 0.8, 7.651], [0.055, 9.066, 4.149], [2.939, 4.314, 10.343], [0.96, 6.334, 4.694], [3.026, 1.294, 9.998], [8.903, 5.699, 7.957], [1.281, 11.421, 5.357], [7.253, 5.579, 5.794], [9.664, 2.987, 11.327], [1.127, 2.064, 3.899], [11.075, 1.306, 1.441], [1.971, 6.763, 9.979], [6.322, 1.575, 5.457], [6.022, 10.606, 6.407], [7.941, 7.992, 7.093], [6.231, 3.719, 3.114], [10.953, 0.737, 10.459], [9.896, 10.041, 9.592], [2.871, 8.064, 3.784], [7.727, 7.181, 10.787], [3.666, 1.65, 5.323], [8.812, 2.522, 2.755], [0.015, 7.525, 8.322], [7.199, 9.459, 0.982], [3.496, 3.358, 7.655], [10.397, 9.883, 1.337], [8.276, 11.386, 5.198], [4.72, 1.067, 7.98], [6.988, 2.043, 10.547], [6.122, 11.129, 3.76], [6.327, 3.237, 7.756], [1.018, 9.688, 10.644], [10.281, 3.659, 4.597], [4.607, 9.655, 1.154], [9.237, 3.086, 6.891], [8.524, 0.029, 11.167], [2.78, 8.316, 7.209]], "Si": [[8.276, 6.452, 6.629], [9.591, 11.568, 9.898], [6.636, 11.532, 5.287], [2.805, 5.792, 11.021], [3.346, 0.489, 8.597], [5.862, 9.659, 0.122], [7.047, 0.673, 11.372], [10.93, 1.966, 11.538], [0.899, 6.27, 8.831], [4.923, 4.512, 3.733]], "Ta": [[0.095, 8.872, 0.48], [5.964, 6.611, 10.308], [1.071, 7.705, 3.447], [4.909, 2.645, 6.678], [10.657, 2.54, 3.154], [1.812, 1.563, 5.615]]}}, "structure_relaxed_by_dft": {"cubic_cell_side_angstrom": 11.524, "positions_angstrom": {"La": [[4.839, 2.991, 9.981], [0.84, 11.096, 3.033], [5.278, 8.473, 3.516], [7.796, 3.558, 4.97], [7.451, 3.6, 1.048], [3.297, 6.515, 5.849], [2.316, 3.149, 1.375], [9.423, 9.014, 5.361], [11.057, 4.964, 6.234], [10.02, 0.906, 6.428], [8.694, 7.654, 1.451], [8.462, 11.158, 2.552], [9.246, 7.859, 9.1], [10.998, 5.169, 0.363], [5.089, 8.981, 7.688], [1.422, 3.067, 8.853], [1.14, 9.629, 7.924], [8.366, 3.438, 8.896], [2.92, 10.728, 11.492], [4.837, 1.405, 2.757]], "O": [[4.253, 6.422, 11.253], [6.443, 4.745, 10.522], [4.856, 6.081, 3.497], [1.591, 5.448, 7.564], [9.581, 6.649, 5.643], [3.393, 10.447, 8.945], [11.381, 5.036, 9.362], [5.838, 11.136, 10.89], [10.663, 10.277, 6.835], [5.564, 8.636, 10.348], [0.01, 3.777, 2.131], [1.951, 5.547, 0.881], [10.459, 7.495, 11.119], [5.018, 7.996, 5.604], [8.827, 5.39, 1.36], [10.395, 0.577, 3.865], [0.651, 2.881, 11.131], [1.545, 9.211, 1.636], [8.207, 8.9, 3.388], [2.727, 0.606, 1.852], [11.461, 7.22, 1.835], [4.932, 4.145, 5.354], [3.603, 3.648, 3.204], [0.543, 2.594, 6.595], [5.526, 6.635, 8.472], [9.03, 0.931, 8.614], [6.873, 0.991, 1.37], [4.622, 2.619, 0.738], [2.053, 0.777, 7.627], [0.074, 8.926, 4.129], [2.904, 4.316, 10.352], [1.026, 6.22, 4.62], [2.998, 1.304, 9.972], [8.758, 5.703, 7.933], [1.391, 11.264, 5.323], [7.207, 5.596, 5.674], [9.6, 2.979, 11.279], [1.091, 2.001, 3.91], [11.018, 1.264, 1.412], [1.853, 6.722, 10.02], [6.295, 1.6, 5.414], [6.012, 10.618, 6.456], [7.869, 8.0, 7.025], [6.193, 3.717, 3.103], [10.924, 0.779, 10.337], [9.857, 9.992, 9.557], [2.875, 8.082, 3.762], [7.675, 7.147, 10.723], [3.668, 1.645, 5.303], [8.762, 2.441, 2.766], [11.517, 7.487, 8.246], [7.183, 9.415, 0.948], [3.468, 3.354, 7.637], [10.354, 9.855, 1.327], [8.236, 11.348, 5.158], [4.721, 1.096, 7.968], [6.952, 2.054, 10.486], [6.04, 11.044, 3.782], [6.312, 3.268, 7.715], [1.017, 9.654, 10.554], [10.238, 3.569, 4.598], [4.596, 9.607, 1.131], [9.192, 3.116, 6.873], [8.508, 0.056, 11.126], [2.792, 8.263, 7.201]], "Si": [[8.198, 6.449, 6.574], [9.55, 0.001, 9.832], [6.602, 11.488, 5.279], [2.772, 5.791, 11.041], [3.354, 0.493, 8.581], [5.847, 9.616, 0.09], [7.014, 0.678, 11.303], [10.875, 1.963, 11.467], [0.856, 6.23, 8.797], [4.876, 4.501, 3.714]], "Ta": [[0.07, 8.816, 0.433], [5.913, 6.585, 10.234], [1.112, 7.611, 3.365], [4.895, 2.659, 6.649], [10.635, 2.46, 3.142], [1.827, 1.495, 5.622]]}}, "run_times": ["melt and quench on the learned potential PET-MAD-S 1.6 (with VASP's single points, to correct its pressure), 6 runs (96 to 102 atoms): 4,219 to 5,852 s each on 4 vCPUs (Intel Xeon).", "r²SCAN+rVV10 relaxation in VASP, 6 runs (96 to 102 atoms): 392 to 2,679 s each on 16 vCPUs (AMD EPYC, Intel Xeon).", "r²SCAN response to a field in VASP, 4 runs (101 to 102 atoms): 1,836 to 4,658 s each on 16 vCPUs (AMD EPYC, Intel Xeon).", "r²SCAN+rVV10 force constants in VASP, 4 runs (101 to 102 atoms): 759 to 1,342 s each on 16 vCPUs (AMD EPYC).", "r²SCAN+rVV10 elastic constants in VASP, 6 runs (96 to 102 atoms): 1,430 to 4,314 s each on 16 vCPUs (AMD EPYC, Intel Xeon).", "HSE06 levels in VASP, 4 runs (101 to 102 atoms): 281 to 491 s each on 16 vCPUs (AMD EPYC, Intel Xeon).", "r²SCAN optical spectrum in VASP, 4 runs (101 to 102 atoms): 1,002 to 1,292 s each on 16 vCPUs (AMD EPYC, Intel Xeon)."]}